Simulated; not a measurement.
{"formula": "Rh3Cu4", "space_group": "I4/mmm", "property": "magnetic ground state among collinear orders", "method": {"name": "r²SCAN", "program": "dft", "known_error": "On metals with no moment on V to Ni or in an f shell in our tests, it told rightly whether a magnet has a net moment or is an antiferromagnet in 4 of 7, gave moments to 7 of 18 that have no magnetic order, and made weak magnets' moments several times too large. Its competing phases and elements may have used any of our builds. Put on one zero, their energies agreed within 0.13 meV per atom in nine of ten, but about one magnetic run in fifty ended in another state."}, "notes": ["The moments are spins alone, and a site's is that within a sphere whose radius is about 0.4 of its atom's shortest bond.", "A label such as Rh1 counts that element's sites, in the structure's order.", "r²SCAN can give a metal moments that are too large, or that the real one lacks, and can choose the wrong order."], "caution": "Some of these results are doubtful; see the notes after them.", "values": {"magnetic_order": "antiferromagnetic", "kind_of_order_is_decided_in_this_method": false, "net_moment_μB_per_formula_unit": 0.0, "site_moments_μB": {"Rh1": [0.56, -0.56], "Cu2": [0.04, -0.04]}, "list_of_orders": [{"order": "parallel spins", "energy_meV_per_magnetic_atom": 0}, {"order": "the ground state's order (spins opposed in none of the Rh1–Rh1 pairs at 2.68 Å and all at 12.41 Å)", "energy_meV_per_magnetic_atom": 1.6}, {"order": "spins opposed in 1/4 of the Rh1–Rh1 pairs at 2.68 Å and 3/4 at 12.41 Å (0.4 μB on Rh)", "energy_meV_per_magnetic_atom": 7.9}, {"order": "spins opposed in half of the Rh1–Rh1 pairs at 2.68 Å and half at 12.41 Å (0.2 μB on Rh)", "energy_meV_per_magnetic_atom": 8.0}]}, "structure": {"cell": {"a": 2.678, "c": 24.524}, "sites": [["Rh", "2a", 0, 0, 0], ["Rh", "4e", 0, 0, 0.2871], ["Cu", "4e", 0, 0, 0.1385], ["Cu", "4e", 0, 0, 0.4274]], "relaxed_in": "r²SCAN", "starting_structure": "a calculated one from the Alexandria database"}, "ground_state": {"method": "r²SCAN", "program": "dft", "energy_above_hull_meV_per_atom": 48}, "notes_on_the_results": {"notes": ["By their coarse meshes of k-points, the list's energies can be several meV off.", "The magnetic order is undecided, since the lowest states are too close to rank with confidence. One of them has a net moment of 0.5 μB per formula unit, and the values are for another. Spins are parallel out to 11.98 Å, and opposed in all of the Rh1–Rh1 pairs at 12.41 Å and in all at 12.97 Å. The spins form alternating (001) layers, 12.3 Å apart.", "This is the lowest state found from eight collinear starts. The list's distances and energies, per magnetic atom, are from rougher runs with fewer k-points, on the structure relaxed from parallel spins. With the full k-points, and relaxed only where that promised a gain, this state lies 0.6 meV per magnetic atom below parallel spins. Relaxing this order promised next to no gain, so its structure is the one to which the parallel start relaxed. The list leaves out the state without moments, which lies at +14.7. The atoms that count as magnetic here are 1/3 of the Rh.", "The ground state leaves out spin–orbit coupling, which is strong on Rh, and can change or remove the moments, and with them the order and any gap."]}}